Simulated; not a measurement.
{"formula": "C2H12N6O8S2Zn", "space_group": "I-42d", "property": "refractive index and optical absorption", "method": {"name": "r²SCAN+rVV10 by independent particles, moved to HSE06's gap, without excitons, local fields, phonons or spin–orbit coupling", "program": "dft", "known_error": "In our tests on 54 crystals with direct gaps over 1.2 eV, it missed the refractive index measured below the gap by 3% on average, while Abbe numbers were about a quarter too high, and absorption near the edge was often only half the measured."}, "notes": ["The onsets share the error of HSE06's gap. In our tests on 19 crystals other than halides to which it gave over 6 eV, HSE06 missed the measured gap, mostly an edge of absorption, by 0.65 eV on average, and was usually too narrow.", "The remaining notes are on the crystal's structure and ground state.", "The gap in r²SCAN+rVV10 is typically 20 to 30% too narrow, by our tests."], "values": {"refractive_index_at_long_wavelengths": 1.55, "electronic_permittivity": 2.41, "refractive_index_at_589_nm": 1.57, "refractive_index_at_589_nm_by_polarisation": {"across c": 1.57, "along c": 1.56}, "birefringence_at_long_wavelengths": 0.008, "birefringence_at_589_nm": 0.009, "abbe_number": 63, "onset_of_direct_absorption_at_1_per_μm_eV": 7.24, "onset_above_band_gap_eV": 0.7, "onset_of_direct_absorption_at_10_per_μm_eV": 7.47, "direct_absorption_at_589_nm_per_μm": 0, "efficiency_of_an_ideal_solar_cell_0.5_μm_thick_by_direct_absorption_percent": 0.0}, "structure": {"cell": {"a": 9.433, "c": 14.039}, "sites": [["Zn", "4a", 0, 0, 0], ["C", "8d", 0.4871, 0.25, 0.125], ["O", "16e", 0.076, 0.6671, 0.1883], ["O", "16e", 0.1101, 0.1525, 0.1808], ["N", "8d", 0.628, 0.25, 0.125], ["N", "16e", 0.0829, 0.1781, 0.6916], ["H", "16e", 0.0285, 0.1356, 0.7467], ["H", "16e", 0.1897, 0.1802, 0.6937], ["H", "16e", 0.1821, 0.696, 0.5748], ["S", "8d", 0.0226, 0.25, 0.125]], "relaxed_in": "r²SCAN+rVV10", "starting_structure": "a calculated one from the Materials Project"}, "ground_state": {"method": "r²SCAN+rVV10", "program": "dft", "energy_above_hull_meV_per_atom": 42, "magnetic_order": "none"}, "notes_on_the_results": {"notes": ["Every transition is moved up by 1.18 eV, which makes the least direct gap 6.54 eV, as in HSE06. That is also its band gap.", "The transition across r²SCAN+rVV10's least direct gap, at Γ, is forbidden or nearly so: its Kane energy 2|p|²/m is under 0.01 eV. The first transition at that point whose mean Kane energy is 1 eV or more lies 1.12 eV higher.", "Direct absorption that is under 1 per μm, but can still matter in a thick piece, begins at the least direct gap of 6.54 eV.", "Some polarisation reaches 1 per μm at 7.14 eV, and at 7.26 eV all of them do, a spread of 0.12 eV. By axis, it is first reached at 7.26 eV across c and 7.14 eV along c.", "Up to 14 eV, the mean ε₂, smoothed by 0.1 eV, has peaks of 3.2 at 8.0 eV, 2.3 at 11.5 eV and 2.3 at 12.8 eV."]}, "run_times": {"this_property": ["HSE06 single point with band energies (62 atoms, 2×2×2 k-mesh, bands at 2 k-points): 29 s on 16 vCPUs (AMD EPYC).", "r²SCAN+rVV10 single point with independent-particle optics (62 atoms, 3×3×3 k-mesh, 273 bands, k·p interpolation between the k-points): 54 s on 16 vCPUs (AMD EPYC).", "r²SCAN+rVV10 single point with independent-particle optics (62 atoms, 3×3×3 k-mesh, 1 k-point for the optics, 101 empty bands): 32 s on 16 vCPUs (AMD EPYC).", "Together these used 31 vCPU-minutes."]}}